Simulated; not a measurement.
{"formula": "Ni2Se", "space_group": "Cmcm", "property": "band gap", "method": {"name": "HSE06, without phonons or spin–orbit coupling", "program": "dft", "known_error": "In our tests HSE06 left no gap in two magnets that are measured to have one of about 1 eV or more."}, "notes": ["The calculation keeps the crystal's symmetry, so it could miss a gap that needs orbitals or charges to order, or atoms to pair.", "The remaining notes are on the crystal's structure and ground state.", "r²SCAN+rVV10 can give a metal moments that are too large, or that the real one lacks, and can choose the wrong order."], "caution": "The crystal's structure or ground state is in some doubt; see the notes after the results.", "structure": {"cell": {"a": 3.545, "b": 14.525, "c": 3.575}, "sites": [["Ni", "4c", 0, 0.0591, 0.25], ["Ni", "4c", 0, 0.4403, 0.25], ["Se", "4c", 0, 0.8396, 0.25]], "relaxed_in": "r²SCAN+rVV10", "starting_structure": "a calculated one from the Alexandria database"}, "values": {"band_gap_eV": 0.0, "sizes_of_the_largest_moments_within_atomic_spheres_μB": {"Ni": 1.06}}, "ground_state": {"method": "r²SCAN+rVV10", "program": "dft", "energy_above_hull_meV_per_atom": 64, "band_gap_eV": 0.0, "magnetic_order": "antiferromagnetic", "kind_of_order_is_decided_in_this_method": false}, "notes_on_the_results": {"notes": ["The remaining notes are on the crystal's structure and ground state.", "The magnetic order is undecided, since the lowest states are too close to rank with confidence."]}, "run_times": {"this_property": ["HSE06 single point with band energies, 2 runs (12 atoms, 98 k-points, bands at 9 k-points, spin-polarised): 15 to 25 min each on 16 vCPUs (AMD EPYC).", "PBEsol+U single point, 2 runs (12 atoms, 18 k-points, spin-polarised): 7 to 9 s each on 4 vCPUs (AMD EPYC).", "PBEsol+U search for the lowest filling of the orbitals (12 atoms, 18 k-points, spin-polarised, light settings): 72 s on 4 vCPUs (AMD EPYC).", "Together these used 11 vCPU-hours."]}}